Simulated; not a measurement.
{"formula": "Rb3La2NpSe6", "space_group": "C2/m", "property": "Mössbauer parameters", "of": {"nucleus": "237Np"}, "method": {"name": "r²SCAN+rVV10", "program": "dft", "known_error": "In our tests its isomer shifts missed 6 measured ones by 6 mm/s on average, of a range of 92."}, "notes": ["The parameters are for atoms at rest. They are calculated with harder PAW data than usual. Velocities are for the γ ray of 59.54 keV. The coupling is eQVzz, for the ground level's tabulated quadrupole moment Q of +3886 mb (Stone, IAEA, INDC(NDS)-0833, 2021).", "The isomer shift is against NpAl₂, from the density at the nucleus by a straight line that is fitted to the measured shifts of 6 sites. So few sites, of which only one is in a metal, make the known error itself unsure. The one of Np(VI) was missed by 16 mm/s when it was left out of the fit. We haven't compared this nucleus's calculated couplings with measured ones.", "Spin–orbit coupling is left out, which can move the gradients at and beside Np. In our tests it moved some heavy elements' by next to nothing, and Bi's in Bi₂Se₃ by over half.", "The gradients are those of the magnetic state, whose order, uneven filling of the orbitals or slight distortion can give a site a gradient or an asymmetry that the structure's symmetry forbids.", "The remaining notes are on the crystal's structure and ground state.", "A partly filled 5f shell has several states in r²SCAN, and a calculation can end in one that is up to 0.1 eV per atom above the lowest, with another gap and another ranking of the magnetic orders.", "The ground state's moments on neptunium are the spins alone, without the orbital moments that spin–orbit coupling brings. The real moments on neptunium, and their order, may be quite different, or they may vanish.", "r²SCAN puts the filled 5f levels of neptunium too high and the empty ones too low, so the real gap may be much wider than r²SCAN's.", "With spin–orbit coupling a gap in r²SCAN+rVV10 is usually too narrow, so it needn't be nearer the real one than the gap without.", "r²SCAN+rVV10 can choose the wrong magnetic order, or give one to a crystal that really has none."], "caution": "The crystal's structure or ground state is in some doubt; see the notes after the results.", "values": {"sites": {"Np": {"isomer_shift_mm_per_s": 24, "quadrupole_coupling_mm_per_s": null}}}, "structure": {"cell": {"a": 7.631, "b": 13.218, "c": 8.275, "beta": 107.91}, "sites": [["Rb", "2a", 0, 0, 0], ["Rb", "4g", 0, 0.3322, 0], ["La", "4h", 0, 0.1666, 0.5], ["Np", "2d", 0, 0.5, 0.5], ["Se", "4i", 0.2398, 0, 0.7037], ["Se", "8j", 0.2319, 0.3359, 0.7034]], "relaxed_in": "r²SCAN+rVV10", "starting_structure": "a calculated one from the Alexandria database"}, "ground_state": {"method": "r²SCAN+rVV10", "program": "dft", "energy_above_hull_meV_per_atom": 0, "magnetic_order": "ferromagnetic", "kind_of_order_is_decided_in_this_method": false}, "notes_on_the_results": {"notes": ["At Np the calculation gives a quadrupole coupling eQVzz of +21.96 mm/s, from Vzz = +11.2 at 57° to its shortest bond (to Se) and η = 0.01, with Vzz in 10²¹ V/m².", "No quadrupole coupling is given as a value, since the f shell may be partly filled, and this calculation can't be relied on for which of its orbitals are filled.", "No hyperfine field is given, since at Np it usually comes mostly from the 5f electrons' orbital moment, which needs spin–orbit coupling.", "The remaining notes are on the crystal's structure and ground state.", "The magnetic order is undecided, since the lowest states are too close to rank with confidence. The spins lie 7.6 Å or more apart and hardly couple, so they would be paramagnetic at all but the lowest temperatures.", "The gap depends on the order: in r²SCAN+rVV10 and on the same k-points, another state, with opposed spins and no net moment, has a gap that is 0.07 eV wider."]}, "run_times": {"this_property": ["r²SCAN+rVV10 single point with electric field gradients (12 atoms, 100 k-points, spin-polarised, 800 eV cutoff): 4.3 min on 16 vCPUs (Intel Xeon)."]}}